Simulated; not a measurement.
{"formula": "La4Si2O7S3", "space_group": "I4_1/amd", "property": "lattice thermal conductivity", "of": {"temperature_K": 600}, "method": {"name": "the phonons' Boltzmann equation with three-phonon, four-phonon and isotope scattering, and wave-like tunnelling between branches, on forces from r²SCAN", "program": "The DFT code, phono3py 4.13 and FourPhonon 1.3, with our own scripts for the force constants", "known_error": "In our test of r²SCAN near 300 K on 7 crystals with such strongly damped phonons, it was typically a factor of 1.4 from the measured value, and mostly too low."}, "notes": ["The conductivity is a mean over directions, for the perfect lattice as it is at 0 K, whether or not that survives to this temperature.", "The force constants were fitted to the forces in 22 randomly displaced supercells, with Born charges found by perturbation theory with r²SCAN.", "The strongest bonds set the cubic forces' share, which says little of a loosely held atom.", "The carriers' medians are weighted by the heat that each mode carries, and that of the free path needn't be the product of the other two. These medians follow whichever modes still carry the heat, so more scattering can raise them.", "Branches are counted from the lowest at each wavevector.", "The phonons' mesh has 150 wavevectors, and a listed mode's share of the heat is that of all its equivalent wavevectors together. The modes nearest Γ also stand for the longer waves that the mesh misses, so their shares, and those of the lowest frequencies, depend on the mesh. The four-phonon rates are sampled at random, so the lifetime and share of a mode that is scattered mostly that way can be far off.", "Tunnelling between branches is in the conductivity, and is left out of the shares of the heat and of the medians.", "The grains' walls are taken to scatter every phonon. The values by axis within one grain have the bulk crystal's tunnelling.", "An element's sites are numbered in the order in which the structure lists them.", "Wavevectors q are in the reciprocal axes of the conventional cell.", "The remaining notes are on the crystal's structure and ground state.", "The gap in r²SCAN is typically 20 to 30% too narrow, by our tests."], "caution": "Some of these results are doubtful; see the notes after them.", "structure": {"origin_choice": 2, "cell": {"a": 12.159, "c": 14.443}, "sites": [["La", "16g", 0.1709, 0.4209, 0.875], ["La", "16h", 0, 0.0124, 0.3424], ["Si", "16h", 0, 0.1266, 0.0977], ["O", "8e", 0, 0.25, 0.1435], ["O", "16h", 0, 0.0264, 0.1742], ["O", "32i", 0.1164, 0.11, 0.044], ["S", "4a", 0, 0.75, 0.125], ["S", "4b", 0, 0.25, 0.375], ["S", "16f", 0.3506, 0, 0]], "relaxed_in": "r²SCAN", "starting_structure": "a measured one from the Crystallography Open Database"}, "values": {"conductivity_W_per_m_K": 1.1, "conductivity_by_axis_W_per_m_K": {"a": 1.2, "b": 1.2, "c": 0.86}, "isotopically_pure_conductivity_W_per_m_K": 1.1, "conductivity_in_100_nm_grains_W_per_m_K": 1.0, "conductivity_by_axis_within_one_100_nm_grain_W_per_m_K": {"a": 1.1, "b": 1.1, "c": 0.82}, "frequency_below_which_heat_is_carried_in_100_nm_grains_cm-1": {"50%": 47, "90%": 239}, "percent_of_heat_by_the_lowest_three_branches_in_100_nm_grains": 49, "lattice_thermal_diffusivity_mm2_per_s": 0.48, "isochoric_heat_capacity_MJ_per_m3_K": 2.29, "heat_carriers": {"median_free_path_nm": 11, "median_speed_km_per_s": 2.7, "median_lifetime_ps": 3.0, "percent_of_heat_capacity_that_carries_half_the_heat": 0.32}, "frequency_below_which_heat_is_carried_cm-1": {"50%": 46, "90%": 198}, "percent_of_heat_by_frequency_cm-1": {"0 to 50": 58, "50 to 100": 24, "100 to 150": 6, "150 to 200": 3, "200 to 250": 2, "250 to 300": 1, "300 to 350": 1, "350 to 400": 1, "400 to 450": 1, "over 450": 4}, "percent_of_heat_by_branch": {"1": 15, "2": 31, "3": 8, "4": 6, "5": 3, "6": 7, "7 to 192": 29}, "modes_that_carry_the_most_heat": [{"branch": 2, "at": "q = (1/5, 0, 0)", "equivalent_wavevectors": 4, "frequency_cm-1": 19, "speed_km_per_s": 3.4, "lifetime_ps": 21, "percent_of_heat": 6.6}, {"branch": 2, "at": "q = (1/5, 0, 1/3)", "equivalent_wavevectors": 8, "frequency_cm-1": 32, "speed_km_per_s": 3.5, "lifetime_ps": 7.6, "percent_of_heat": 5.9}, {"branch": 3, "at": "q = (1/5, 0, 0)", "equivalent_wavevectors": 4, "frequency_cm-1": 34, "speed_km_per_s": 5.9, "lifetime_ps": 5.8, "percent_of_heat": 5.6}, {"branch": 2, "at": "q = (1/5, 1/5, 0)", "equivalent_wavevectors": 4, "frequency_cm-1": 26, "speed_km_per_s": 3.2, "lifetime_ps": 17, "percent_of_heat": 4.5}, {"branch": 4, "at": "q = (1/5, 1/5, 0)", "equivalent_wavevectors": 4, "frequency_cm-1": 47, "speed_km_per_s": 5.7, "lifetime_ps": 5.3, "percent_of_heat": 4.2}, {"branch": 2, "at": "q = (1/5, 1/5, 1/3)", "equivalent_wavevectors": 8, "frequency_cm-1": 38, "speed_km_per_s": 3.3, "lifetime_ps": 6.4, "percent_of_heat": 3.7}, {"branch": 1, "at": "q = (1/5, 0, 0)", "equivalent_wavevectors": 4, "frequency_cm-1": 14, "speed_km_per_s": 2.6, "lifetime_ps": 20, "percent_of_heat": 3.7}, {"branch": 2, "at": "q = (2/5, 1/5, 1/3)", "equivalent_wavevectors": 16, "frequency_cm-1": 46, "speed_km_per_s": 3.1, "lifetime_ps": 3.1, "percent_of_heat": 2.5}], "heat_capacity_weighted_anharmonic_linewidth_percent_of_frequency": 4.9, "cubic_forces_at_classical_thermal_displacements_percent_of_harmonic": 20, "four_phonon_percent_of_heat_carrying_phonons_scattering": 30, "tunnelling_percent_of_conductivity": 49}, "ground_state": {"method": "r²SCAN", "program": "dft", "energy_above_hull_meV_per_atom": 0, "magnetic_order": "none"}, "notes_on_the_results": {"notes": ["The conductivity would be 33% higher without four-phonon scattering, and 2% higher in the relaxation-time approximation.", "Our own correction for the longest sound waves, which phono3py's mesh samples poorly, gives 8% of the conductivity.", "Tunnelling isn't calculated again for the mean values without four-phonon scattering, with one isotope of each element and in grains, but is held at 0.54 W/(m K).", "By the fitted force constants, the lowest optical mode at Γ is 40 cm⁻¹, moving the atoms mostly perpendicular to c, with 67% of its kinetic energy on La (55% on La2 and 12% on La1), 18% on O and 15% on S; and the lowest mode of the waves that double the cell, at the zone-boundary point q = (0, 0, 1), is 31 cm⁻¹, moving the atoms mostly perpendicular to c, with 68% of its kinetic energy on La (51% on La2 and 16% on La1), 17% on S (11% on S3) and 15% on O. Under 40 cm⁻¹ the fit can be off by tens of cm⁻¹, and can hide a weak instability.", "At 600 K its phonons are strongly damped. Heat then also shifts their frequencies, which is left out, and can change the value by a third or more.", "A separate calculation of its harmonic spectrum, by frozen waves, found no imaginary mode at its own wavevectors."]}, "run_times": {"this_property": ["Drawing of randomly displaced supercells: 5 s on 4 vCPUs (AMD EPYC).", "r²SCAN single point, 26 runs: from 34 s (192 atoms, 2 k-points) to 2.3 min (320 atoms, 2 k-points) on 16 vCPUs (AMD EPYC), summing to 34 min.", "r²SCAN DFPT permittivity and Born charges with their ground state (64 atoms, 16 k-points, further k-points of its own for the field's response): 81 s on 16 vCPUs (AMD EPYC).", "phono3py and FourPhonon, phonon Boltzmann transport with three-phonon scattering and randomly sampled four-phonon processes, after a fit of force constants to given forces (64 atoms, 150 three-phonon q-points): 18 min on 16 vCPUs (Intel Xeon).", "Together these used 14 vCPU-hours."]}}